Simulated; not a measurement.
{"formula": "Ru3RhAl4", "space_group": "P4/mmm", "property": "relaxed structure and formation energy", "method": {"name": "r²SCAN", "program": "dft", "known_error": "On alloys and other crystals with few anions or none in our tests, it missed measured formation enthalpies by 0.05 eV per atom and volumes by 1.5% on average. Its competing phases and elements may have used any of our builds. Put on one zero, their energies agreed within 0.13 meV per atom in nine of ten, but about one magnetic run in fifty ended in another state."}, "notes": ["A learned potential took the relaxation's first steps, and DFT finished it. No distortion of lower symmetry was looked for, except any that an order of spins or orbitals brings, so the crystal may be unstable against one.", "The hull is built from a list of measured and predicted phases of these elements, in the same method. Most of those were relaxed by a learned potential and then loosely by DFT, which in a few left the potential's cell as it was.", "In our tests the cohesive energies of 22 transition metals missed by 0.4 eV per atom on average, and a compound carries its elements' errors in proportion.", "The states at the Fermi level are averaged over about 0.1 eV.", "A label such as Ru1 counts that element's sites, in the structure's order.", "The formation energy is relative to hcp Ru, fcc Rh and fcc Al."], "structure": {"cell": {"a": 2.978, "c": 11.944}, "sites": [["Ru", "1a", 0, 0, 0], ["Ru", "2g", 0, 0, 0.2499], ["Rh", "1b", 0, 0, 0.5], ["Al", "2h", 0.5, 0.5, 0.1247], ["Al", "2h", 0.5, 0.5, 0.3719]], "relaxed_in": "r²SCAN", "before_relaxation": {"source": "a calculated one from the Alexandria database", "space_group": "P4/mmm", "cell": {"a": 2.998, "c": 12.071}, "sites": [["Ru", "1a", 0, 0, 0], ["Ru", "2g", 0, 0, 0.2494], ["Rh", "1b", 0, 0, 0.5], ["Al", "2h", 0.5, 0.5, 0.1254], ["Al", "2h", 0.5, 0.5, 0.3722]]}}, "values": {"formation_energy_eV_per_atom": -0.844, "energy_above_hull_meV_per_atom": 9, "cohesive_energy_eV_per_atom": 5.68, "band_gap_eV": 0.0, "states_at_fermi_level_per_eV_per_atom": 0.64, "unenhanced_sommerfeld_coefficient_mJ_per_K2_per_mol_of_atoms": 1.51, "density_g_per_cm3": 8.06, "volume_Å3_per_atom": 13.24, "magnetic_order": "none", "dimensions_of_bonding": 3, "is_polar": false, "nearest_neighbours_Å": {"Ru–Al": 2.56, "Rh–Al": 2.6}, "neighbours": {"Ru1": "8 Al at 2.58 Å and 6 Ru (4 at 2.98 and 2 at 2.99 Å)", "Ru2": "8 Al (4 at 2.56 and 4 at 2.58 Å), 5 Ru (4 at 2.98 and 1 at 2.99 Å) and 1 Rh at 2.99 Å", "Rh": "8 Al at 2.60 Å, 4 Rh at 2.98 Å and 2 Ru at 2.99 Å", "Al1": "8 Ru at 2.58 Å and 6 Al (1 at 2.95 and 5 at 2.98 Å)", "Al2": "4 Ru at 2.56 Å, 4 Rh at 2.60 Å and 6 Al (1 at 2.95, 4 at 2.98 and 1 at 3.06 Å)"}, "lowest_mixture_of_other_formulas": [{"formula": "RuAl", "space_group": "Pm-3m", "share_of_atoms": 0.5, "formation_energy_eV_per_atom": -0.712, "structure_is_from": "the Materials Project"}, {"formula": "RuRhAl2", "space_group": "Fm-3m", "share_of_atoms": 0.5, "formation_energy_eV_per_atom": -0.995, "structure_is_from": "the Materials Project"}], "energy_above_that_mixture_meV_per_atom": 9}, "notes_on_the_results": {"notes": ["Another structure of this formula, one built by analogy with a form of RhIr₃Al₄, in space group I4/mmm, lies 7 meV per atom below the crystal. That structure has a formation energy of −0.851 eV per atom and 13.2 Å³ per atom, and is listed with 8 atoms in its primitive cell. On its own mesh of k-points, that structure's gap is zero in r²SCAN.", "No lower state came from starting with parallel or opposed spins."]}, "run_times": {"relaxation_and_ground_state": ["The learned potential PET-MAD, first guess at the structure, which DFT may not use (8 atoms): 9 s on 4 vCPUs (AMD EPYC).", "r²SCAN single point, 10 runs: from 7 s (8 atoms, 288 k-points, light settings) to 27 s (16 atoms, 144 k-points, spin-polarised, light settings) on 4 vCPUs (AMD EPYC), summing to 2.3 min.", "r²SCAN single point (16 atoms, 144 k-points, spin-polarised, light settings): 10 s on 16 vCPUs (AMD EPYC).", "r²SCAN relaxation (8 atoms, 392 k-points, 6 steps): 16 s on 4 vCPUs (AMD EPYC).", "r²SCAN relaxation (8 atoms, 864 k-points, 4 steps): 9 s on 16 vCPUs (AMD EPYC).", "r²SCAN single point with band energies (8 atoms, 400 k-points, bands at 207 k-points): 18 s on 4 vCPUs (AMD EPYC).", "Together these used 17 vCPU-minutes."]}}